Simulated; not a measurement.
{"title": "2 Bi (top layer) → Bi₂(g) + a dimer vacancy, at the two atoms of one dimer (bare Bi and bare Bi) on Si(001)-2×1, strained by +3.0% in its plane, with its top layer of Bi", "sort": "desorption of a group V dimer", "process": "epitaxy on Si from the vapour, or its doping, pretreatment or contamination", "equation": "2 Bi (top layer) → Bi₂(g) + a dimer vacancy", "surface": "Si(001)-2×1, strained by +3.0% in its plane, with its top layer of Bi: rows of dimers, eight to a cell. It is clean. The site is the two atoms of one dimer (Bi and Bi), which are bare.", "series": [{"series": "desorption of a group V dimer, as the strain changes (reaction: 2 Bi (top layer) → Bi₂(g) + a dimer vacancy; crystal: Si; face: (001)-2×1; cover of the other sites: none; top layers: one whole layer of the element that leaves; at the two atoms of one dimer (bare Bi and bare Bi))", "what_changes": "the strain", "here": "strained by +3.0% in its plane"}, {"series": "desorption of a group V dimer, as the reaction changes (crystal: Si; face: (001)-2×1; cover of the other sites: none; site: the two atoms of one dimer; strain: strained by +3.0% in its plane; top layers: one whole layer of the element that leaves)", "what_changes": "the reaction", "here": "2 Bi (top layer) → Bi₂(g) + a dimer vacancy, at the two atoms of one dimer (bare Bi and bare Bi)"}, {"series": "desorption of a group V dimer, as the top layers change (reaction: 2 Bi (top layer) → Bi₂(g) + a dimer vacancy; crystal: Si; face: (001)-2×1; cover of the other sites: none; strain: strained by +3.0% in its plane; at the two atoms of one dimer (bare Bi and bare Bi))", "what_changes": "the top layers", "here": "one whole layer of the element that leaves"}], "method": {"slab": "The slab has 7 atomic layers, and was built, before its strain, at the bulk's r²SCAN+rVV10 lattice constants. Its lowest two layers are held, as is the underside's ending of H. The top's reconstruction and cover were chosen, and weren't tested against others. For this record DFT relaxed all but the 64 held atoms of the slab's 144 (Bi₁₆Si₉₆H₃₂), in a periodic cell of 15.84 by 15.84 Å at 90° (2.51 nm²) that is 25 Å high.", "dft": "Plane-wave PAW DFT in our DFT code, with a cutoff of 510 eV (around which the plane waves fade out), the single k-point (0.25, 0.25), Gaussian smearing of 0.02 eV and a dipole correction. Each gas is one molecule in a box, at the same cutoff. Structures were converged on r²SCAN+rVV10's own forces, to 0.03 eV/Å unless a doubt says otherwise, by our optimiser, in which a learned potential only chooses the next point. Each energy is then a single point with a search for lower electronic states, magnetic ones included. The values in HSE06-D3(BJ), rev-vdW-DF2, RPBE and ωB97M-V are such single points on r²SCAN+rVV10's structures, and not those methods' own minima or saddles. RPBE has no dispersion term, so can put a state that dispersion binds, as it does a large adsorbed molecule, far too high.", "search": "Paths were searched with the potential PET-MAD (PET-MAD-S 1.6, learned from r²SCAN without spin), with D3(BJ) added. From 1 choice of reacting atoms it relaxed 80 poses with the bonds half made, tried to climb from 1 of them to saddles, and drove the bonds from 10 other starts, and found 3 paths, repeats included. One of the lowest paths was then tried in DFT. A lower path, or another reaction altogether, may exist.", "zero_point_terms": "They are harmonic, from the vibrations of 16 atoms at and around the reacting bonds, with all the others held. Each is for r²SCAN+rVV10's own states, and needn't suit a method whose value is between others."}, "known_errors": ["This sort of step hasn't been checked against measurements. Where 17 of our saddles' energies from the gas were set against experiments, mostly for small molecules on silicon and metals, r²SCAN+rVV10 was off by 0.38 eV on average (70% of their mean size), and too low in 16. On the same structures the error was 0.30 eV (55%) in rev-vdW-DF2, 0.28 eV (51%) in RPBE.", "In 94 random steps of this kind, a second search with two to four times the tries found a path more than 0.1 eV lower, or one with no barrier, in 6, where barriers averaged 1.0 eV. Six slower ones hadn't ended, and neither search can find a mechanism that wasn't among its routes.", "On our structures, mostly of non-metals, VASP's single points repeated 133 of r²SCAN+rVV10's barriers to 0.008 eV on average (1% of their mean size), and 159 reaction energies to 0.012 eV (1%). A finer k-mesh moved such values by under 0.01 eV on average (under 1%), and by 0.17 eV at most.", "Energies are electronic ones, extrapolated to no smearing, with no zero-point, thermal or entropy terms and no spin–orbit coupling. They hold for this slab and coverage, and the slab's size wasn't varied for this case."], "doubts": ["The two atoms are the first to leave a perfect layer, and leave a vacancy in it. So these values needn't be those that are measured as a whole layer desorbs.", "Some of these results are doubtful; see the notes after them."], "reacting_bonds": {"site_and_mechanism": "the two atoms leave together", "bonds_to_break": ["Bi11–Si23", "Bi11–Si27", "Bi12–Si28", "Bi12–Si24"]}, "outcome": "No saddle was found. The atoms were dragged into the product's bonding, and fell out of it when they were let go. So as far as it was followed, the step needs only the rise to the products apart. The rest of the way to the gas wasn't calculated.", "values": [{"quantity": "rise with no saddle", "definition": "The energy of the products apart less that of the surface before the step. r²SCAN+rVV10 found no saddle on the way. The other methods didn't test for one.", "eV": {"r²SCAN+rVV10": 5.0, "HSE06-D3(BJ)": 5.85, "rev-vdW-DF2": 4.26, "RPBE": 3.07, "ωB97M-V": 5.72}, "agreement": "The slab's 4 methods with dispersion span 1.59 eV, or 32% of r²SCAN+rVV10's value.", "zero_point_term_to_add_eV": {"r²SCAN+rVV10": -0.06}}, {"quantity": "reaction energy", "definition": "The energy of the products apart less that of the surface before the step. It's negative where the step releases energy. The surface after is the lowest of 3 relaxed forms.", "eV": {"r²SCAN+rVV10": 5.0, "HSE06-D3(BJ)": 5.85, "rev-vdW-DF2": 4.26, "RPBE": 3.07, "ωB97M-V": 5.72}, "agreement": "The slab's 4 methods with dispersion agree on the sign, and span 1.59 eV, or 32% of r²SCAN+rVV10's value. RPBE, without dispersion, has the same sign as r²SCAN+rVV10.", "zero_point_term_to_add_eV": {"r²SCAN+rVV10": -0.06}}], "notes": ["HSE06-D3(BJ)'s values are less sure, since the program warned of the surface after the step (dispersion reference change).", "In rev-vdW-DF2 the atoms' moments differ much from r²SCAN+rVV10's in the leaving gas.", "In RPBE the atoms' moments differ much from r²SCAN+rVV10's in the leaving gas."], "states": {"about": "All of these are r²SCAN+rVV10's, unless a key names another method. An atom's number is its place in the cell, and a bonded neighbour is any atom within about 1.3 times the sum of the covalent radii, which at a saddle can be a mere contact. Energies count from the surface before the step, with any arriving gas far away. Bader's charges are left out where their basins were doubtful, and on a slab with covalent bonds between like atoms, where their signs can mislead. Löwdin's are on another scale, and are too positive by the electrons that their orbitals miss, as their mean shows. Atoms' moments are Hirshfeld's. A slab's gap and edges are those of the whole thin slab at its k-points, surface states and underside included, so they aren't the material's own. Those points omit Γ, so they can overstate even the slab's gap, and serve only to compare states. Where a molecule has no bound empty level, its LUMO is a state of its box. The dipole is the whole cell's, and is positive where its positive end is on top.", "in_order": [{"state": "the surface before the step", "is": "a minimum", "energy_eV": 0.0, "lengths_Å": {"Bi11–Si23": 2.67, "Bi11–Si27": 2.67, "Bi12–Si28": 2.67, "Bi12–Si24": 2.67}, "bonded_neighbours_Å": {"Bi11": "Si23 2.67, Si27 2.67, Bi12 3.11", "Bi12": "Si24 2.67, Si28 2.67, Bi11 3.11", "Si23": "Si39 2.35, Si38 2.40, Bi11 2.67, Bi7 2.67", "Si24": "Si39 2.35, Si40 2.40, Bi12 2.67, Bi8 2.67", "Si27": "Si43 2.35, Si42 2.40, Bi15 2.67, Bi11 2.67", "Si28": "Si43 2.35, Si44 2.40, Bi12 2.67, Bi16 2.67"}, "loewdin_charges_e": {"Bi11": 0.08, "Bi12": 0.08, "Si23": -0.02, "Si24": -0.02, "Si27": -0.02, "Si28": -0.02, "mean of all atoms": 0.04}, "gap_eV": {"r²SCAN+rVV10": 1.59, "HSE06-D3(BJ)": 1.95}, "band_edges_from_the_vacuum_eV": {"r²SCAN+rVV10": {"highest_filled": -4.92, "lowest_empty": -3.32}, "HSE06-D3(BJ)": {"highest_filled": -5.07, "lowest_empty": -3.12}}, "dipole_e_Å": 0.5}, {"state": "the path's start", "is": "a minimum", "energy_eV": 0.0, "lengths_Å": {"Bi11–Si23": 2.67, "Bi11–Si27": 2.67, "Bi12–Si28": 2.67, "Bi12–Si24": 2.67}}, {"state": "the path's end", "is": "no minimum, but the point to which the atoms were dragged", "energy_eV": 4.35, "lengths_Å": {"Bi11–Si23": 4.61, "Bi11–Si27": 4.59, "Bi12–Si28": 4.66, "Bi12–Si24": 4.65}, "other_bonds_since_the_reactants": "Si23–Si27 and Si24–Si28 formed"}, {"state": "the surface after the step", "is": "a minimum", "bonded_neighbours_Å": {"Si23": "Si39 2.38, Si38 2.41, Si27 2.69, Bi7 2.82", "Si24": "Si39 2.38, Si40 2.41, Si28 2.69, Bi8 2.82", "Si27": "Si43 2.38, Si42 2.41, Si23 2.69, Bi15 2.82", "Si28": "Si43 2.38, Si44 2.41, Si24 2.69, Bi16 2.82"}, "loewdin_charges_e": {"Si23": -0.01, "Si24": -0.01, "Si27": -0.01, "Si28": -0.01, "mean of all atoms": 0.04}, "gap_eV": {"r²SCAN+rVV10": 1.23, "HSE06-D3(BJ)": 1.57}, "band_edges_from_the_vacuum_eV": {"r²SCAN+rVV10": {"highest_filled": -4.93, "lowest_empty": -3.7}, "HSE06-D3(BJ)": {"highest_filled": -5.08, "lowest_empty": -3.51}}, "dipole_e_Å": 0.53, "other_bonds_since_the_reactants": "Si23–Si27 and Si24–Si28 formed"}, {"state": "the leaving gas", "is": "a molecule of Bi₂", "bonded_neighbours_Å": {"Bi11": "Bi12 2.66", "Bi12": "Bi11 2.66"}, "loewdin_charges_e": {"Bi11": 0.04, "Bi12": 0.04, "mean of all atoms": 0.04}, "moments_muB": {"molecule": 0.0, "Bi11": 0.87, "Bi12": -0.87}, "homo_lumo_gap_eV": {"r²SCAN+rVV10": 2.53, "HSE06-D3(BJ)": 2.71}}]}, "structures": {"about": "Positions in Å of the reacting groups and the atoms that hold them, with the vacuum along +z. The slab is periodic in its plane, so two bonded atoms may be printed a cell apart. The minima and saddles are r²SCAN+rVV10's.", "the path's start": "Bi7 8.34 3.96 15.32; Bi8 11.45 3.96 15.32; Bi11 8.34 7.92 15.32; Bi12 11.45 7.92 15.32; Bi15 8.34 11.88 15.32; Bi16 11.45 11.87 15.32; Si23 8.01 5.94 13.56; Si24 11.78 5.94 13.56; Si27 8.01 9.90 13.56; Si28 11.78 9.89 13.56; Si38 5.94 5.94 12.35; Si39 9.90 5.94 12.16; Si40 13.86 5.94 12.35; Si42 5.94 9.90 12.35; Si43 9.90 9.90 12.16; Si44 13.86 9.90 12.35", "the surface after the step": "Bi7 8.35 4.42 15.26; Bi8 11.44 4.42 15.26; Bi15 8.35 11.41 15.26; Bi16 11.44 11.41 15.26; Si23 7.98 6.57 13.48; Si24 11.82 6.57 13.48; Si27 7.97 9.26 13.48; Si28 11.82 9.26 13.48; Si38 5.94 6.02 12.31; Si39 9.90 6.12 12.14; Si40 13.86 6.02 12.31; Si42 5.94 9.82 12.31; Si43 9.90 9.71 12.14; Si44 13.86 9.82 12.31"}, "notes_on_the_results": {"doubts": ["The program warned of the electronic state or energy of the path's end (unconfirmed state)."]}, "run_times": ["relaxations with the learned potential PET-MAD and D3(BJ) (144 atoms): 48 s on 8 vCPUs (AMD EPYC).", "r²SCAN+rVV10 relaxation in our DFT code, with the learned potential PET-MAD choosing the steps, 5 runs (142 to 144 atoms): 73 to 326 s each on 16 vCPUs (AMD EPYC, Intel Xeon).", "r²SCAN+rVV10 single point in our DFT code, with a search for lower electronic states, 8 runs (142 to 144 atoms): 103 to 1,134 s each on 16 vCPUs (AMD EPYC).", "search for the step's paths with the learned potential PET-MAD and D3(BJ) (144 atoms): 1,494 s on 16 vCPUs (AMD EPYC).", "r²SCAN+rVV10 search for saddles and their ends in our DFT code, with the learned potential PET-MAD choosing the steps (144 atoms): 6,657 s on 16 vCPUs (AMD EPYC).", "r²SCAN+rVV10 relaxation of a molecule in our DFT code, with the learned potential PET-MAD choosing the steps, 2 runs (2 atoms): 31 to 60 s each on 8 vCPUs (AMD EPYC, Intel Xeon).", "r²SCAN+rVV10 single point of a molecule in our DFT code, with a search for lower electronic states, 2 runs (2 atoms): 102 to 222 s each on 8 vCPUs (AMD EPYC, Intel Xeon).", "rev-vdW-DF2 single point of a molecule in our DFT code, with a search for lower electronic states (2 atoms): 27 s on 8 vCPUs (AMD EPYC).", "RPBE single point of a molecule in our DFT code, with a search for lower electronic states (2 atoms): 15 s on 8 vCPUs (Intel Xeon).", "HSE06-D3(BJ) single point of a molecule in our DFT code, with a search for lower electronic states (2 atoms): 29 s on 8 vCPUs (Intel Xeon).", "ωB97M-V single point of a molecule in our DFT code, with a search for lower electronic states (2 atoms): 80 s on 8 vCPUs (AMD EPYC).", "rev-vdW-DF2 single point in our DFT code, with a search for lower electronic states, 2 runs (142 to 144 atoms): 73 to 93 s each on 16 vCPUs (AMD EPYC).", "RPBE single point in our DFT code, with a search for lower electronic states, 2 runs (142 to 144 atoms): 57 s each on 16 vCPUs (AMD EPYC).", "HSE06-D3(BJ) single point in our DFT code, with a search for lower electronic states, 2 runs (142 to 144 atoms): 19 to 20 s each on one H200.", "ωB97M-V single point in our DFT code, with a search for lower electronic states, 2 runs (142 to 144 atoms): 63 to 76 s each on one H200.", "r²SCAN+rVV10 force constants by finite differences in our DFT code, 2 runs (142 to 144 atoms): 3,024 to 5,497 s each on 16 vCPUs (Intel Xeon).", "r²SCAN+rVV10 force constants by finite differences in our DFT code (2 atoms): 135 s on 8 vCPUs (Intel Xeon)."]}